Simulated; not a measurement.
{"formula": "HfC", "space_group": "Fm-3m", "property": "cell", "units": {"volume": "Å³ per atom", "a": "Å"}, "notes": ["A calculated cell leaves out zero-point and thermal expansion, unless its method names them.", "The starting structure is a calculated one from the Materials Project, with 2 atoms in the primitive cell.", "A method without structure_from relaxed the crystal itself. Its time sums all of its runs on this crystal, with any search of magnetic orders. A method with structure_from starts from that ground state, whose runs its time leaves out, and so does one with relaxed_again_from, which then relaxes the crystal by its own method. Runs on elements and free atoms, which many crystals share, are mostly left out too. Machines differ, so like runs' times can differ severalfold. K-points are counted before symmetry."], "calculated": {"learned potentials": [{"method": "MACE-MPA-0 (a learned potential that was trained on PBE), at its own relaxed structure and not DFT's", "program": "UPET 0.3.1; MACE 0.3.16; ASE 3.30", "calculation": "a look by learned potentials", "values": {"volume": 12.57}, "vCPU_hours": 0.16, "longest_run": "The learned potentials MACE-MPA-0, PET-MAD, PET-OMat and PET-OMATPES, relaxation in each (38 atoms): 35 s on 4 vCPUs (AMD EPYC)", "time_is_shared_with": ["PET-MAD", "PET-OMATPES", "PET-OMat"]}, {"method": "PET-MAD (a learned potential that was trained on r²SCAN), at its own relaxed structure and not DFT's", "program": "UPET 0.3.1; MACE 0.3.16; ASE 3.30", "calculation": "a look by learned potentials", "values": {"volume": 12.49}, "vCPU_hours": 0.16, "longest_run": "The learned potentials MACE-MPA-0, PET-MAD, PET-OMat and PET-OMATPES, relaxation in each (38 atoms): 35 s on 4 vCPUs (AMD EPYC)", "time_is_shared_with": ["PET-OMATPES", "PET-OMat", "MACE-MPA-0"]}, {"method": "PET-OMat (a learned potential that was trained on PBE), at its own relaxed structure and not DFT's", "program": "UPET 0.3.1; MACE 0.3.16; ASE 3.30", "calculation": "a look by learned potentials", "values": {"volume": 12.52}, "vCPU_hours": 0.16, "longest_run": "The learned potentials MACE-MPA-0, PET-MAD, PET-OMat and PET-OMATPES, relaxation in each (38 atoms): 35 s on 4 vCPUs (AMD EPYC)", "time_is_shared_with": ["PET-MAD", "PET-OMATPES", "MACE-MPA-0"]}, {"method": "PET-OMATPES (a learned potential that was trained on r²SCAN), at its own relaxed structure and not DFT's", "program": "UPET 0.3.1; MACE 0.3.16; ASE 3.30", "calculation": "a look by learned potentials", "values": {"volume": 12.44}, "vCPU_hours": 0.16, "longest_run": "The learned potentials MACE-MPA-0, PET-MAD, PET-OMat and PET-OMATPES, relaxation in each (38 atoms): 35 s on 4 vCPUs (AMD EPYC)", "time_is_shared_with": ["PET-MAD", "PET-OMat", "MACE-MPA-0"]}], "the local density approximation": [{"method": "LDA", "program": "our DFT code", "values": {"volume": 11.95, "a": 4.573}, "vCPU_hours": 0.017, "longest_run": "Our DFT code, LDA relaxation (2 atoms, 21×21×21 k-mesh, 4 steps): 5 s on 4 vCPUs (AMD EPYC)"}], "GGAs": [{"method": "AM05", "program": "VASP 6.6.1", "values": {"volume": 12.22, "a": 4.606}}, {"method": "BLYP", "program": "our DFT code", "values": {"volume": 12.98, "a": 4.7}, "vCPU_hours": 0.019, "longest_run": "Our DFT code, BLYP relaxation (2 atoms, 20×20×20 k-mesh, 4 steps): 5 s on 4 vCPUs (AMD EPYC)"}, {"method": "PBE", "program": "VASP 6.6.1", "values": {"volume": 12.61, "a": 4.655}}, {"method": "PBE", "program": "our DFT code", "values": {"volume": 12.58, "a": 4.651}, "vCPU_hours": 0.024, "longest_run": "Our DFT code, PBE relaxation (2 atoms, 20×20×20 k-mesh, 4 steps): 7 s on 4 vCPUs (AMD EPYC)"}, {"method": "PBEsol", "program": "our DFT code", "values": {"volume": 12.22, "a": 4.607}, "vCPU_hours": 0.017, "longest_run": "Our DFT code, PBEsol relaxation (2 atoms, 20×20×20 k-mesh, 4 steps): 4 s on 4 vCPUs (AMD EPYC)"}, {"method": "PBEsol", "program": "VASP 6.6.1", "values": {"volume": 12.27, "a": 4.613}}, {"method": "revPBE", "program": "our DFT code", "values": {"volume": 12.74, "a": 4.671}, "vCPU_hours": 0.02, "longest_run": "Our DFT code, revPBE relaxation (2 atoms, 20×20×20 k-mesh, 4 steps): 6 s on 4 vCPUs (AMD EPYC)"}, {"method": "RPBE", "program": "our DFT code", "values": {"volume": 12.8, "a": 4.678}, "vCPU_hours": 0.017, "longest_run": "Our DFT code, RPBE relaxation (2 atoms, 15×15×15 k-mesh, 5 steps): 4 s on 4 vCPUs (AMD EPYC)"}, {"method": "PBEsol, at 300 K with vibrations, on the crystal relaxed again in that", "program": "Our DFT code; the learned potential PET-OMAD; the learned potential PET-MAD; the learned potential PET-OMat", "relaxed_again_from": "r²SCAN", "calculation": "quasi-harmonic phonons", "notes": ["Learned potentials only chose its wavevectors and screened its stability."], "values": {"volume": 12.32}, "details": {"volume": "and 12.22 without them"}, "vCPU_hours": 0.41, "longest_run": "Our DFT code, PBEsol single point (8 atoms, 300 k-points): 38 s on 4 vCPUs (Intel Xeon)"}], "GGAs with dispersion forces": [{"method": "BEEF-vdW", "program": "VASP 6.6.1", "values": {"volume": 12.6, "a": 4.654}}, {"method": "optB86b-vdW", "program": "VASP 6.6.1", "values": {"volume": 12.44, "a": 4.634}}, {"method": "optB88-vdW", "program": "VASP 6.6.1", "values": {"volume": 12.57, "a": 4.65}}, {"method": "PBE+D3", "program": "our DFT code", "values": {"volume": 12.32, "a": 4.62}, "vCPU_hours": 0.028, "longest_run": "Our DFT code, PBE+D3 relaxation (2 atoms, 20×20×20 k-mesh, 4 steps): 7 s on 4 vCPUs (AMD EPYC)"}, {"method": "rev-vdW-DF2", "program": "VASP 6.6.1", "values": {"volume": 12.44, "a": 4.635}}, {"method": "revPBE+D3", "program": "our DFT code", "values": {"volume": 12.26, "a": 4.611}, "vCPU_hours": 0.021, "longest_run": "Our DFT code, revPBE+D3 relaxation (2 atoms, 20×20×20 k-mesh, 4 steps): 5 s on 4 vCPUs (AMD EPYC)"}, {"method": "rVV10", "program": "VASP 6.6.1", "values": {"volume": 12.83, "a": 4.682}}, {"method": "vdW-DF-cx", "program": "VASP 6.6.1", "values": {"volume": 12.34, "a": 4.621}}, {"method": "vdW-DF2", "program": "VASP 6.6.1", "values": {"volume": 13.24, "a": 4.732}}, {"method": "vdW-DF3-opt2", "program": "VASP 6.6.1", "values": {"volume": 12.41, "a": 4.63}}], "meta-GGAs": [{"method": "LAK", "program": "VASP 6.6.1", "values": {"volume": 12.74, "a": 4.671}}, {"method": "MS2", "program": "VASP 6.6.1", "values": {"volume": 12.31, "a": 4.618}}, {"method": "OFR2", "program": "VASP 6.6.1", "values": {"volume": 12.42, "a": 4.632}}, {"method": "revTPSS", "program": "VASP 6.6.1", "values": {"volume": 12.38, "a": 4.627}}, {"method": "r²SCAN", "program": "our DFT code", "values": {"volume": 12.49, "a": 4.641}, "vCPU_hours": 0.046, "longest_run": "Our DFT code, r²SCAN relaxation (2 atoms, 20×20×20 k-mesh, 4 steps): 12 s on 4 vCPUs (Intel Xeon)"}, {"method": "r²SCAN", "program": "VASP 6.6.1", "values": {"volume": 12.49, "a": 4.641}}, {"method": "r²SCAN", "program": "ABINIT 10.8.3", "values": {"volume": 12.49, "a": 4.641}}, {"method": "r²SCAN+D3", "program": "our DFT code", "values": {"volume": 12.38, "a": 4.627}, "vCPU_hours": 0.029, "longest_run": "Our DFT code, r²SCAN+D3 relaxation (2 atoms, 20×20×20 k-mesh, 4 steps): 8 s on 4 vCPUs (AMD EPYC)"}, {"method": "r²SCAN+D4", "program": "our DFT code", "values": {"volume": 12.43, "a": 4.633}, "vCPU_hours": 0.028, "longest_run": "Our DFT code, r²SCAN+D4 relaxation (2 atoms, 20×20×20 k-mesh, 4 steps): 8 s on 4 vCPUs (AMD EPYC)"}, {"method": "r²SCAN+rVV10", "program": "our DFT code", "values": {"volume": 12.41, "a": 4.631}, "vCPU_hours": 0.033, "longest_run": "Our DFT code, r²SCAN+rVV10 relaxation (2 atoms, 20×20×20 k-mesh, 4 steps): 8 s on 4 vCPUs (AMD EPYC)"}, {"method": "r²SCAN-L", "program": "VASP 6.6.1", "values": {"volume": 12.58, "a": 4.651}}, {"method": "SCAN", "program": "VASP 6.6.1", "values": {"volume": 12.34, "a": 4.621}}, {"method": "r²SCAN, at 300 K with vibrations", "program": "Our DFT code; the learned potential PET-OMAD; the learned potential PET-MAD; the learned potential PET-OMat", "structure_from": "r²SCAN", "calculation": "quasi-harmonic phonons", "notes": ["Learned potentials only chose its wavevectors and screened its stability."], "values": {"volume": 12.59}, "details": {"volume": "and 12.49 without them"}, "vCPU_hours": 0.6, "longest_run": "Our DFT code, r²SCAN single point (8 atoms, 294 k-points): 41 s on 4 vCPUs (AMD EPYC)"}], "hybrid functionals": [{"method": "B3LYP", "program": "our DFT code", "values": {"volume": 12.81, "a": 4.679}, "vCPU_hours": 0.85, "longest_run": "Our DFT code, B3LYP relaxation (2 atoms, 12×12×12 k-mesh, 5 steps): 3.0 min on 16 vCPUs (Intel Xeon)"}, {"method": "HSE06", "program": "our DFT code", "values": {"volume": 12.49, "a": 4.641}, "vCPU_hours": 0.25, "longest_run": "Our DFT code, HSE06 relaxation (2 atoms, 12×12×12 k-mesh, 2 steps): 44 s on 16 vCPUs (AMD EPYC)"}, {"method": "HSE06", "program": "VASP 6.6.1", "values": {"volume": 12.41, "a": 4.63}}, {"method": "HSE06+D3", "program": "our DFT code", "values": {"volume": 12.16, "a": 4.599}, "vCPU_hours": 1.7, "longest_run": "Our DFT code, HSE06+D3 relaxation (2 atoms, 12×12×12 k-mesh, 5 steps): 6.1 min on 16 vCPUs (AMD EPYC)"}, {"method": "HSEsol", "program": "our DFT code", "values": {"volume": 12.26, "a": 4.612}, "vCPU_hours": 1.0, "longest_run": "Our DFT code, HSEsol relaxation (2 atoms, 12×12×12 k-mesh, 5 steps): 3.7 min on 16 vCPUs (AMD EPYC)"}, {"method": "PBE0", "program": "our DFT code", "values": {"volume": 12.5, "a": 4.642}, "vCPU_hours": 0.38, "longest_run": "Our DFT code, PBE0 relaxation (2 atoms, 12×12×12 k-mesh, 4 steps): 76 s on 16 vCPUs (AMD EPYC)"}, {"method": "r²SCAN0", "program": "our DFT code", "values": {"volume": 12.48, "a": 4.639}, "vCPU_hours": 0.38, "longest_run": "Our DFT code, r²SCAN0 relaxation (2 atoms, 12×12×12 k-mesh, 4 steps): 77 s on 16 vCPUs (AMD EPYC)"}, {"method": "r²SCANh", "program": "our DFT code", "values": {"volume": 12.49, "a": 4.64}, "vCPU_hours": 0.77, "longest_run": "Our DFT code, r²SCANh relaxation (2 atoms, 12×12×12 k-mesh, 4 steps): 2.7 min on 16 vCPUs (AMD EPYC)"}]}, "without_a_value": [{"methods": ["AFQMC on the volume, on r²SCAN in our DFT code"], "why": "Our set-up doesn't run it: AFQMC isn't set up for Hf, for want of an atomic dataset with which its Hartree–Fock and RPA parts are known to be sound."}]}